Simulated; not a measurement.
{"property": "adsorption energy beyond DFT", "adsorbate": "SiMe3(NMe2)", "adsorbate_name": "(dimethylamino)trimethylsilane", "adsorbate_formula": "C5H15NSi", "surface": "bare monoclinic HfO₂(-111)", "series": ["Adsorption of trimethylsilyl compounds, Me3SiX, on bare monoclinic HfO₂(-111), changing the group X", "Adsorption of SiMe3(NMe2) on bare oxides, changing the oxide", "Adsorption of SiMe3(NMe2) on bare HfO₂, changing its form and face", "Adsorption of SiMe3(NMe2) on monoclinic HfO₂(-111), changing how the surface is ended"], "definition": "The energy of the slab with one adsorbate, less those of the relaxed clean slab and the free adsorbate, so that a negative one means binding. It has no zero-point, thermal or spin–orbit term.", "slab": "The slab was cut from the bulk crystal, with 3 trilayers, of which the lowest is held. Its back is bare and relaxed. Its cell has 72 O and 36 Hf, and one adsorbate on one side, which is 0.76 per nm².", "structures": "A value beyond DFT is from single points on r²SCAN+rVV10's lattice and structures, and not at its own minimum. The structure with the adsorbate is the lowest found in which it stays whole, from poses that learned potentials proposed. Its N is bonded to 1 Hf of the surface.", "methods": {"RPA": "Exact exchange and the RPA's correlation on PBEsol's orbitals, with PAW, cutoffs of 570 eV for the orbitals and 200 eV for the response, and the DFT code's own corrections for that cutoff and for the mesh. It takes the whole slab, without spin, in a cell 24 Å high, with the Γ point, and the free adsorbate in a box. rSE adds renormalised single excitations.", "the functionals": "Plane-wave PAW DFT, with a dipole correction and Gaussian smearing of 0.01 eV, extrapolated to none. r²SCAN+rVV10 relaxed the slabs at a cutoff of 570 eV with the Γ point. rev-vdW-DF2, RPBE-D3, HSE06-D3 and ωB97M-V are self-consistent single points on those structures, at 510 eV (570 for ωB97M-V). D3 is the dftd3 library's, with zero damping for RPBE and Becke–Johnson damping for HSE06. The free adsorbate is in a box, at Γ, relaxed from a conformer that the learned potential OrbMol chose. The DFT code's cutoffs are the middle of a smooth edge, and its single points have its search for lower electronic states. The slab's runs have no spin, and that with the adsorbate was tested for a magnetic state."}, "known_errors": {"beyond DFT": "This sort of face and adsorbate is unchecked against measurements. Against 13 measured energies of small molecules on bare TiO₂, RPA+rSE erred by 0.23 eV (29%) on average, nearly all by binding too strongly, which missed our marks; RPA erred by 0.06 eV (8%) on average, which met our marks; r²SCAN+rVV10 erred by 0.14 eV (18%) in the same cases. rSE can overshoot in bonds to a metal with an empty d shell. In 76 adsorptions on covalent faces, mostly weak ones (with a median of 0.4 eV), correcting a cluster to CCSD(T) moved RPA+rSE by 0.03 eV (6%) on average, and the RPA alone lay 0.09 eV (17%) from the result. In tests of convergence alone, a finer mesh or a higher response cutoff moved the RPA by 0.01 eV (1%) on average.", "the functionals": "Against 25 measured energies of small molecules on bare MgO, TiO₂ and ZnO, r²SCAN+rVV10 passed our check. It missed them by 0.12 eV on average (20% of their mean), always binding too strongly, and changes between like cases by 0.08 eV (23%). The other methods' errors in the energies were 9% in rev-vdW-DF2, 17% in RPBE-D3, 24% in HSE06-D3 and 19% in ωB97M-V. None of those adsorbates had Si, so this case counts as unchecked. In 76 adsorptions of molecules on silicon and, less often, its oxide and nitride, mostly weak ones, the mean differences from our values corrected to CCSD(T) were 8% (0.05 eV) for r²SCAN+rVV10, 10% for rev-vdW-DF2, 12% for ωB97M-V, 15% for RPBE-D3 and 17% for HSE06-D3. In 70 random cases, two searches that were at least as thorough as this one differed by over 0.05 eV in five (by up to 1.2 eV, or about 50%), and in a sixth only one of them found a minimum with the molecule whole. So a lower structure is missed in a few per cent or more. In 25 cases, 1.3 to 2 times the area moved the energy by 0.02 eV on average (1%), and 0.19 at most. In 27 cases on nine crystalline faces, a slab half as thick again moved it by 0.01 eV on average (1%) and 0.08 at most, but on rutile TiO₂(110) the thickness moved it by up to 0.3 eV (12%)."}, "adsorption_energy_eV": {"RPA+rSE": -1.45, "RPA": -1.18, "r²SCAN+rVV10": -1.42, "rev-vdW-DF2": -1.16, "RPBE-D3": -1.19, "HSE06-D3": -1.51, "ωB97M-V": -1.52}, "agreement": "All the methods agree on the sign.", "parts_of_RPA+rSE_eV": {"without_correlation": 0.58, "RPA_correlation": -1.76, "single_excitations": -0.27}, "structure": {"about": "In Å, from the slab's nearest atom, with z along the outward normal.", "cell_ang": [[11.87, 0.0, 0.0], [-4.945, 11.033, 0.0], [0.0, 0.0, 30.0]], "adsorbate": ["Si -1.15 2.27 2.58", "C 0.65 1.80 2.54", "H 0.93 1.43 1.55", "H 1.25 2.68 2.79", "H 0.88 1.02 3.26", "C -1.38 4.00 1.89", "H -0.62 4.22 1.13", "H -1.18 4.72 2.69", "H -2.39 4.20 1.53", "C -1.77 2.34 4.35", "H -2.78 2.75 4.41", "H -1.11 2.99 4.91", "H -1.77 1.37 4.85", "C -1.80 -0.32 2.28", "N -2.12 1.01 1.69", "C -3.56 1.25 1.88", "H -0.75 -0.56 2.08", "H -2.42 -1.07 1.80", "H -2.00 -0.33 3.35", "H -3.85 2.25 1.57", "H -3.86 1.09 2.92", "H -4.13 0.53 1.28"], "nearest_atoms_of_the_slab": ["O 0.00 0.00 0.00", "O -2.82 -1.05 -0.55", "O -2.77 2.78 -0.52", "Hf -1.56 4.31 -1.16", "Hf -1.61 0.87 -0.77", "O 0.47 4.86 -1.15", "O -0.32 2.54 -0.90", "O -5.68 3.66 -0.01", "Hf -4.67 -0.61 -1.45", "O -2.16 6.36 -0.55", "O -5.81 1.18 -1.15", "Hf -4.61 2.84 -1.47", "Hf 1.58 3.07 -1.45", "O 3.44 2.67 -0.54", "O -3.46 0.95 -2.14", "O 0.57 7.34 0.00", "Hf -2.22 -3.07 -1.17", "O 2.86 -0.93 -0.46", "O 2.01 1.07 -1.96", "O -6.58 -1.14 -0.94", "O -3.60 4.76 -1.96", "Hf 0.99 -0.83 -1.46", "O -0.20 -2.51 -1.11"]}, "run_times": ["the RPA on PBEsol's orbitals, in the DFT code (130 atoms): 79 s on one H200.", "the RPA on PBEsol's orbitals, in the DFT code (108 atoms): 78 s on one H100.", "the RPA on PBEsol's orbitals, for the free adsorbate, in the DFT code (22 atoms): 42 s on one H200."]}